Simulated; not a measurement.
{"formula": "Cu2SnO3", "space_group": "Imm2", "property": "surface energy and work function", "of": {"face": "(1 3 2)", "terminations": ["Cu, with SnO2 at 0.24 Å beneath it as cut", "CuO, with SnO2 at 0.17 Å beneath it as cut"]}, "method": {"name": "r²SCAN on a slab", "program": "dft", "known_error": "In our r²SCAN tests, work functions were 0.2 eV too low on average and up to 0.7 (37 faces of 16 crystals), and five elements' mean surface energies within 21% of measurement; compounds' are untested."}, "notes": ["The surface stress is rough: in our test on one face of a metal, it went from 0.8 to 1.9 N/m with the mesh and the thickness.", "The slab's two sides differ, so its energy and stress are their means, and any pair of numbers is in the order of the terminations.", "The slab is bare and stoichiometric. A learned potential (PET-OMat) chose its cut and starting positions, from which r²SCAN relaxed it, with its middle held. A reconstruction may have been missed, and no other thickness was tried.", "The values leave out spin–orbit coupling.", "The remaining notes are on the crystal's structure and ground state.", "r²SCAN puts Cu's and Ag's filled d levels too high, so such a compound's gap is typically 0.8 to 1.5 eV too narrow, and can close."], "caution": "Some of these results are doubtful; see the notes after them.", "values": {"mean_surface_energy_J_per_m2": 0.36, "work_function_eV": [4.9, 5.17], "mean_tensile_surface_stress_averaged_over_directions_N_per_m": 0.9, "outer_atoms_move_out_from_slab_middle_A": [{"Cu": -0.36}, {"O": -0.32, "Cu": -0.17}]}, "structure": {"cell": {"a": 3.398, "b": 11.093, "c": 4.128}, "sites": [["Cu", "4d", 0, 0.2908, 0], ["Sn", "2a", 0, 0, 0.0141], ["O", "2b", 0, 0.5, 0.2587], ["O", "4d", 0, 0.1489, 0.2837]], "relaxed_in": "r²SCAN", "starting_structure": "a guess, made by putting other elements into a known structure and scaling its cell", "slab": {"atoms": 42, "thickness_A": 11.1, "surface_cell": {"a": 6.16, "b": 7.95, "gamma": 93.5}}}, "ground_state": {"method": "r²SCAN", "program": "dft", "energy_above_hull_meV_per_atom": 345, "magnetic_order": "none"}, "notes_on_the_results": {"notes": ["Relaxing forms new Cu–O bonds of 1.77 Å in place of severed ones.", "It moves Cu atoms by up to 1.6 Å, so the values are of a face that has rearranged, and may no longer end as it was cut.", "Relaxed in a learned potential, the crystal itself gains a little by distorting, which may have lowered this surface energy by up to 0.02 J/m².", "The atoms of so soft a crystal can stay where the learned potential left them, with forces under the limit, so the outer atoms' moves are unsure.", "The cut breaks 8.2 Cu–Cu (2.82 Å), 6.1 Cu–O (1.96 to 2.03 Å) and 4.1 Sn–O (1.99 to 2.00 Å) bonds per nm², besides 2.0 Cu–O (2.55 Å) contacts, for the two new faces together.", "Another cut of this face gives 0.33 J/m², as the mean of its two sides.", "The remaining notes are on the crystal's structure and ground state.", "The crystal's relaxation moved far from the starting structure.", "Another structure of this formula, one built by analogy in space group P6_322, lies 225 meV per atom below the crystal."]}, "run_times": {"this_property": ["The learned potential PET-OMat, first guess at the structure, which DFT may not use (6 atoms): 13 s on 4 vCPUs (AMD EPYC).", "The learned potential PET-OMat, screening and relaxations of candidate slabs, 4 runs (at most 112 atoms): from 63 s (1 face) to 11 min (14 faces) on 16 vCPUs (AMD EPYC), summing to 23 min.", "r²SCAN relaxation in a fixed cell, 5 runs (cell with vacuum): from 85 s (42 atoms, 36 k-points, 7 steps) to 2.2 min (36 atoms, 44 k-points, 7 steps) on 16 vCPUs (AMD EPYC), summing to 9.2 min.", "r²SCAN single point, 8 runs: from 28 s (6 atoms, 2,583 k-points) to 2.0 min (36 atoms, 80 k-points, cell with vacuum) on 16 vCPUs (AMD EPYC), summing to 9.4 min.", "Together these used 11 vCPU-hours.", "These runs were for 5 cuts of its faces together."]}}